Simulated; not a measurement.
{"formula": "Ta3Nb2W", "space_group": "Imma", "property": "electric field gradients and quadrupole couplings", "method": {"name": "r²SCAN", "program": "dft", "known_error": "In our tests on 74 crystals, 83 quadrupole couplings of various elements lay typically 10% from the measured ones, and within 25% four times in five, though small ones can be far off."}, "notes": ["Spin–orbit coupling is left out, which can move the gradients at and beside Ta and W. In our tests it moved some heavy elements' by next to nothing, and Bi's in Bi₂Se₃ by over half."], "caution": "Some of these results are doubtful; see the notes after them.", "structure": {"cell": {"a": 4.626, "b": 6.565, "c": 13.912}, "sites": [["Ta", "4a", 0, 0, 0], ["Ta", "8h", 0, 0.0076, 0.3313], ["Nb", "4e", 0, 0.25, 0.5014], ["Nb", "4e", 0, 0.25, 0.8326], ["W", "4e", 0, 0.25, 0.1662]], "relaxed_in": "r²SCAN", "starting_structure": "a calculated one from the Alexandria database"}, "values": {"sites": null}, "ground_state": {"method": "r²SCAN", "program": "dft", "energy_above_hull_meV_per_atom": 18, "magnetic_order": "none"}, "notes_on_the_results": {"notes": ["The gradients are for atoms at rest. Vzz is the tensor's principal value of largest size, in 10²¹ V/m², and η its asymmetry. C_Q is the size of eQVzz/h, for ⁹³Nb, which has spin 9/2 and Q = −320 mb (Stone, IAEA, INDC(NDS)-0833, 2021). A site's number counts its element's sites in the structure's order. None is given as a value, since a gradient at Nb didn't settle.", "The gradient at Nb1 didn't settle, since its Vzz of about +0.86 changes by 0.24 on a coarser mesh of k-points.", "The gradient at Nb2 didn't settle, since its Vzz of about +0.51 changes by 0.22 on a coarser mesh of k-points.", "Vzz at other sites: Ta1 −10.6, Ta2 +5.71, W −3.11.", "At another element's site that isn't called unsure, a coarser mesh of k-points may change the gradient by up to a quarter, or by 0.04 × 10²¹ V/m² where it is small."]}, "run_times": {"this_property": ["r²SCAN single point with electric field gradients, 2 runs (12 atoms): 10 s (432 k-points) and 19 s (960 k-points) on 16 vCPUs (AMD EPYC)."]}}